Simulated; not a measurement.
{"material": "amorphous Ta₅₂Ga₃₅Nb₁₃ oxide", "nominal_atomic_percent": {"Ga": 11.11, "Nb": 4.13, "O": 68.25, "Ta": 16.51}, "how_its_cells_were_made": "The learned potential PET-MAD-S 1.6 cooled 6 melts of about 101 atoms (starting temperature 4100 to 4500 K) at 90 to 99 K/ps, with its pressure corrected to DFT's, to 45% of their starting temperature, and then to 300 K in a few ps. VASP, in r²SCAN+rVV10 without spin, then relaxed each glass's atoms and volume at 0 K. Springs kept the hot anions from pairing. So fast a quench leaves more disorder than a real glass has, and the composition may really crystallise or unmix.", "cell": "Number 2 of 6. One cell's values scatter about the glass's.", "atoms_in_the_cell": {"Ga": 11, "Nb": 4, "O": 69, "Ta": 17}, "structure": {"method": "A learned potential's quench, last relaxed in r²SCAN+rVV10 by our DFT code.", "cubic_cell_side_angstrom": 11.186, "positions_angstrom": {"Ga": [[3.77, 6.74, 9.6], [0.96, 8.28, 8.55], [10.73, 7.83, 0.09], [7.91, 1.61, 2.28], [10.46, 10.63, 2.43], [3.17, 2.16, 2.78], [9.74, 4.35, 8.81], [5.48, 1.03, 4.54], [3.75, 9.75, 9.67], [8.61, 1.3, 7.59], [10.1, 1.18, 4.7]], "Nb": [[10.07, 6.47, 6.15], [10.85, 9.83, 6.08], [5.44, 8.02, 1.65], [6.32, 9.81, 7.07]], "O": [[6.39, 7.99, 3.47], [5.58, 2.91, 8.86], [8.97, 8.03, 10.48], [4.03, 3.84, 2.52], [6.76, 2.85, 2.93], [7.01, 1.0, 0.84], [0.78, 1.95, 10.47], [9.39, 2.49, 8.92], [3.78, 3.59, 7.22], [7.01, 0.37, 3.68], [2.34, 10.7, 10.34], [4.78, 6.18, 1.84], [6.06, 5.24, 6.56], [7.44, 10.03, 10.4], [0.26, 8.88, 1.57], [1.87, 8.6, 4.41], [5.53, 6.56, 9.4], [9.0, 9.53, 2.67], [10.18, 2.95, 4.92], [7.44, 2.53, 6.95], [9.46, 1.02, 3.0], [7.78, 9.6, 5.42], [10.41, 8.29, 5.24], [0.65, 4.13, 8.57], [7.55, 8.29, 8.46], [0.63, 6.57, 10.34], [4.82, 9.13, 11.1], [7.66, 4.94, 1.4], [8.17, 6.72, 5.5], [2.77, 8.25, 9.17], [9.73, 9.37, 7.54], [11.01, 9.09, 9.8], [5.78, 8.11, 6.3], [3.72, 8.78, 2.14], [5.31, 2.65, 5.34], [5.45, 3.68, 0.4], [9.07, 2.6, 0.85], [11.18, 7.03, 7.55], [4.18, 6.79, 4.59], [9.88, 0.55, 6.4], [5.02, 9.89, 8.38], [10.42, 4.26, 2.65], [3.1, 1.79, 0.89], [10.02, 6.45, 1.1], [2.29, 6.05, 6.35], [1.86, 10.85, 2.11], [2.03, 6.97, 2.45], [8.34, 5.42, 9.63], [6.25, 9.85, 1.89], [1.41, 2.47, 3.25], [9.52, 4.98, 7.13], [2.57, 5.63, 8.79], [6.28, 5.33, 3.83], [10.91, 0.42, 0.88], [10.52, 4.15, 10.65], [4.83, 0.65, 10.37], [11.13, 10.8, 4.27], [1.55, 4.35, 1.0], [0.03, 5.73, 4.87], [9.58, 0.18, 9.84], [4.12, 0.82, 3.42], [7.73, 10.9, 8.0], [1.34, 3.52, 5.87], [1.14, 9.55, 7.12], [3.07, 5.95, 11.16], [2.17, 4.98, 3.72], [5.56, 11.05, 5.98], [2.97, 3.42, 9.97], [6.73, 7.39, 0.47]], "Ta": [[0.44, 3.81, 4.15], [2.92, 5.34, 1.84], [1.69, 0.64, 0.42], [1.92, 9.0, 2.57], [1.42, 4.87, 10.29], [7.45, 9.69, 3.63], [7.33, 6.98, 9.83], [10.1, 1.79, 10.66], [5.78, 3.4, 6.94], [2.15, 4.4, 7.28], [6.1, 10.75, 0.16], [9.04, 9.59, 9.26], [6.04, 4.38, 2.24], [2.4, 6.7, 4.61], [9.52, 4.71, 1.12], [6.33, 6.62, 5.25], [4.56, 2.61, 10.39]]}}, "density": {"method": "The volume that VASP's r²SCAN+rVV10 gave after the learned potential's quench.", "known_error": "It was 4% from the measured density (root mean square) in 45 oxide glasses and dense films.", "g_per_cm3": 6.31}, "thermal_conductivity": {"method": "Calculated by the harmonic theory of Allen and Feldman, in r²SCAN+rVV10 without spin, by our plane-wave PAW DFT code. That relaxed the cell's atoms again at its volume, to 0.003 eV/Å, and found its force constants by perturbation theory, at 500 eV and Γ. They were interpolated to 4×4×4 wavevectors, with the long-ranged forces of the Born charges. A mode's diffusivity sums its couplings to the others by the heat flux, and we gave that sum's delta function a Gaussian's standard deviation of 1 meV, which is four spacings of the lower half of the modes. The modes have Bose–Einstein statistics, and the structure is frozen at every temperature. Anharmonicity, the long free paths of sound waves, any electrons' heat and a film's interfaces are left out.", "known_error": "It usually reads low, and it failed its check on films. For about 55 bulk oxide glasses at room temperature, it gave a median 0.8 of the measured value, and 0.65 to 1.1 for eight in ten. About a quarter of those were measured as diffusivities, which we multiplied by our own heat capacities. For 19 oxide and nitride films the median was 0.8 too, but that range was 0.5 to 1.6, and it predicted the changes between one laboratory's films no better than assuming none. In–Zn and In–Ga–Zn oxides read 0.45 to 0.75, and no oxide of Hf or Zr could be checked. Other temperatures are nearly unchecked, and the cold values can be much lower still, as Si₃N₄'s was at 100 K.", "at_300_k_w_per_m_k": 0.738, "along_x_y_and_z_at_300_k_w_per_m_k": [0.775, 0.702, 0.738], "by_temperature_w_per_m_k": {"100 K": 0.401, "150 K": 0.535, "200 K": 0.626, "250 K": 0.69, "300 K": 0.738, "400 K": 0.801, "500 K": 0.838, "600 K": 0.861}}, "dielectric_response": {"method": "Perturbation theory in r²SCAN+rVV10 by our DFT code, on a shifted 2×2×2 mesh, with the ions' part from the harmonic modes at Γ. One soft mode can dominate that part in a cell.", "known_error": "These weren't themselves checked against measurements. In 356 oxide cells both constants were a median 2% above those of a method in VASP, whose static constant erred by about 25% against measured oxides. That one was 1.6 to 1.8 times too high for five of nine films with much La or Zr, and only 0.4 to 0.6 of the four highest measured constants, those of Nb₂O₅, SrTa₂O₆, LaLuO₃ and a bismuth borate.", "electronic_dielectric_constant": 3.95, "static_dielectric_constant": 15.2, "mean_born_charges_e": {"Ga": 3.37, "Nb": 5.8, "O": -2.3, "Ta": 5.79}}, "run_times": ["r²SCAN+rVV10 relaxation, perturbation theory with a field and Allen–Feldman sums in our DFT code (101 atoms): 566 s on 16 vCPUs (AMD EPYC)."]}